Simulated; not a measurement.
{"formula": "SrCeP2", "space_group": "R-3m", "property": "relaxed structure and formation energy", "method": {"name": "r²SCAN+rVV10", "program": "dft", "known_error": "On compounds with a large volume per atom in our tests, it missed measured formation enthalpies by 0.06 eV per atom and volumes by 1.7% on average. Its competing phases and elements may have used any of our builds. Put on one zero, their energies agreed within 0.13 meV per atom in nine of ten, but about one magnetic run in fifty ended in another state."}, "notes": ["A learned potential took the relaxation's first steps, and DFT finished it. No distortion of lower symmetry was looked for, except any that an order of spins or orbitals brings, so the crystal may be unstable against one.", "The hull is built from a list of measured and predicted phases of these elements, in the same method. Most of those were relaxed by a learned potential and then loosely by DFT, which in a few left the potential's cell as it was.", "The formation energy is relative to fcc Sr (ferromagnetic in r²SCAN+rVV10, unlike the real metal; the moments lower that metal by about 8 meV per Sr atom), fcc Ce and black P (measured enthalpies usually start from red P or else from white P, which lies higher).", "Our list of phases has no other structure of this formula, so none was compared.", "r²SCAN leaves the 4f electron of trivalent Ce at the Fermi level, which can make an insulator a metal. A partly filled 4f shell has several states in r²SCAN, and a calculation can end in one that is up to 0.1 eV per atom above the lowest."], "caution": "Some of these results are doubtful; see the notes after them.", "structure": {"cell": {"a": 4.206, "c": 20.731}, "sites": [["Sr", "3a", 0, 0, 0], ["Ce", "3b", 0, 0, 0.5], ["P", "6c", 0, 0, 0.2394]], "relaxed_in": "r²SCAN+rVV10", "before_relaxation": {"source": "a calculated one from the Alexandria database", "space_group": "R-3m", "cell": {"a": 4.223, "c": 20.776}, "sites": [["Sr", "3a", 0, 0, 0], ["Ce", "3b", 0, 0, 0.5], ["P", "6c", 0, 0, 0.2391]]}}, "values": {"formation_energy_eV_per_atom": -1.505, "energy_above_hull_meV_per_atom": 0, "cohesive_energy_eV_per_atom": 4.85, "band_gap_eV": 0.85, "gap_is_direct": false, "least_direct_gap_eV": 0.89, "density_g_per_cm3": 4.54, "volume_Å3_per_atom": 26.46, "magnetic_order": "none", "dimensions_of_bonding": 3, "is_polar": false, "nearest_neighbours_Å": {"Ce–P": 2.86, "Sr–P": 3.11}, "neighbours": {"Sr": "6 P at 3.11 Å [SrP₆ octahedron, angles 85 to 95°]", "Ce": "6 P at 2.86 Å [CeP₆ octahedron, angles 85 to 95°]", "P": "3 Ce at 2.86 Å and 3 Sr at 3.11 Å"}, "lowest_mixture_of_other_formulas": [{"formula": "SrCe5P6", "space_group": "C2/m", "share_of_atoms": 0.6, "formation_energy_eV_per_atom": -1.658, "structure_is_from": "Alexandria"}, {"formula": "SrP", "space_group": "P-62m", "share_of_atoms": 0.4, "formation_energy_eV_per_atom": -1.258, "structure_is_from": "the Materials Project"}], "energy_above_that_mixture_meV_per_atom": -6}, "notes_on_the_results": {"notes": ["Through its 6 P, Sr shares edges with 6 Sr and 6 Ce, and corners with 6 Ce. Through its 6 P, Ce shares edges with 6 Sr and 6 Ce, and corners with 6 Sr.", "The relaxed crystal is itself among the listed phases, one from Alexandria.", "No moments survive from a start with parallel spins.", "The band gap is indirect, from Γ to the zone-boundary point k = (0, 0, 1.5). The least direct gap lies at Γ. Here k is in the reciprocal axes of the conventional cell.", "At its size, the gap in r²SCAN+rVV10 is typically 20 to 40% too narrow, by our tests, and can be under half the real one.", "Its Ce comes out tetravalent, with no moment, which is doubtful in a compound without N, O, F or Cl: in our tests Ce was trivalent in all 30 such compounds that had a gap and a measured structure, though most of their formulas ask for that. So the real crystal, if it exists, may have moments on Ce, and then a narrower gap or none, whatever the method's usual error."]}, "run_times": {"relaxation_and_ground_state": ["The learned potential PET-MAD, first guess at the structure, which DFT may not use (4 atoms): 16 s on 4 vCPUs (AMD EPYC).", "r²SCAN+rVV10 single point, 2 runs (4 atoms): 6 s (392 k-points) and 7 s (108 k-points, spin-polarised) on 4 vCPUs (AMD EPYC).", "r²SCAN+rVV10 relaxation (4 atoms, 196 k-points, 5 steps): 9 s on 4 vCPUs (AMD EPYC).", "r²SCAN+rVV10 single point with band energies, 2 runs (4 atoms, 242 k-points): 11 s (bands at 150 k-points) and 12 s (bands at 18 k-points) on 4 vCPUs.", "Together these used 4.1 vCPU-minutes."]}}